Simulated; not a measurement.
{"formula": "CoGaRhO4", "space_group": "P4_122", "property": "effective masses", "method": {"name": "r²SCAN+U without spin–orbit coupling or phonons, as the bare bands' conductivity masses, averaged over each edge's carriers at 300 K", "program": "The DFT code and BoltzTraP2 26.3.1"}, "notes": ["A carrier's mass is the harmonic mean over directions.", "The distance to the next band is the least at one k-point, among the states within 0.1 eV of the edge.", "The moments are held in their order, which a real crystal may have lost at 300 K. Another order, even of nearly the same energy, can halve or double a heavy mass.", "These masses can depend strongly on the U, and with the same U two codes differed by a quarter in one of our tests. Real carriers in such a crystal may hop as small polarons, which are left out.", "Coordinates of k are in the reciprocal axes of the conventional cell.", "The remaining notes are on the crystal's structure and ground state.", "In our tests on oxides, the gap in r²SCAN with a U missed measured ones by 0.5 eV on average, and was about as often too wide as too narrow.", "r²SCAN+U can choose the wrong magnetic order, or give one to a crystal that really has none."], "caution": "Some of these results are doubtful; see the notes after them.", "values": {"electron_mass_mₑ": 1.3, "electron_masses_by_direction_mₑ": {"in the ab plane": 0.87, "along c": 15}, "electron_density_of_states_mass_mₑ": 2.8, "effective_density_of_conduction_states_at_300_K_per_cm3": 1.2e+20, "conduction_bottom_at": "A", "distance_to_the_next_conduction_band_of_its_spin_eV": 0.0, "hole_mass_mₑ": 5.3, "hole_masses_by_direction_mₑ": {"in the ab plane": 6.4, "along c": 4.0}, "hole_density_of_states_mass_mₑ": 7.8, "effective_density_of_valence_states_at_300_K_per_cm3": 5.4e+20, "valence_top_at": "near k = (0.21, 0.21, 0)", "distance_to_the_next_valence_band_of_its_spin_eV": 0.01}, "structure": {"cell": {"a": 5.971, "c": 8.431}, "sites": [["Co", "4c", 0.2536, 0.2536, 0.375], ["Ga", "4a", 0, 0.2431, 0], ["Rh", "4b", 0.5, 0.2429, 0], ["O", "8d", 0.0161, 0.2428, 0.7636], ["O", "8d", 0.2432, 0.4702, 0.9917]], "relaxed_in": "r²SCAN+U (U = 2.3 eV on Co)", "starting_structure": "a calculated one from the Open Quantum Materials Database"}, "ground_state": {"method": "r²SCAN+U", "program": "dft", "energy_above_hull_meV_per_atom": 0, "magnetic_order": "antiferromagnetic"}, "notes_on_the_results": {"notes": ["Two bands of one spin meet at the conduction bottom, to within 5 meV.", "The gap of these bands, 1.98 eV, is well under HSE06's, 3.51, but HSE06 can overstate the gaps of such compounds, so either may be the nearer."], "on_the_method": {"known_error": "We have no test on magnets or on bands as narrow as its holes', whose masses depend strongly on the functional and the U, and whose real carriers often hop as small polarons."}}, "run_times": {"this_property": ["r²SCAN+U single point with band energies, 6 runs (28 atoms, 150 k-points, spin-polarised): from 36 s (bands at 2 k-points) to 3.9 min (bands at 320 k-points) on 16 vCPUs, summing to 15 min.", "BoltzTraP2, band interpolation and Boltzmann transport (28 atoms, 22 bands, 527 irreducible k-points): 9 s on 4 vCPUs (AMD EPYC).", "Together these used 3.9 vCPU-hours."]}}